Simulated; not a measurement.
{"title": "A matched pair for the selective deposition of Ru: Ru(acac)₂(CO)₂, with no inhibitor, on TiN(100) and on SiO₂", "precursor": "Ru(acac)₂(CO)₂ [bis(acetylacetonato)dicarbonylruthenium]", "co-reactant": "H₂ [hydrogen]", "series": ["Selective deposition: Ru(acac)₂(CO)₂ [bis(acetylacetonato)dicarbonylruthenium], with no inhibitor, on two surfaces. The first is each member in turn, and the second is amorphous SiO₂ with 4.1 OH per nm²", "Selective deposition: each precursor, with no inhibitor, on two surfaces. The first is bare TiN(100), and the second is amorphous SiO₂ with 4.1 OH per nm²"], "method": "Plane-wave PAW DFT, on periodic slabs. Learned potentials quenched any glass and proposed the poses and paths, and r²SCAN+rVV10 refined the lowest, so it gives the structures, bond lengths and charges. The other functionals' energies are single points on those structures, with hybrids only where the slab has a gap. A lower pose or path may exist, and only a few sorts of first reaction were searched.", "known_errors": "Such calculations failed our test of whether they predict a measured selectivity. A kinetic rule, which we fixed beforehand, turned their energies into a call of growth on one surface, on the other, or with no selectivity. It was right for 22 of 50 published cases (44%), where always saying “no selectivity” is right for 25. Of the 25 selective cases it got 6 and had 3 backwards, and it called 9 of the other 25 selective. Where all the functionals agreed it was right for 19 of 38. On 24 further cases it got 11, as does that same guess. This tests the slabs, the energies and that rule together, and says nothing of any one energy's accuracy. The simpler comparisons of rates that are given here weren't tested themselves, and neither they nor the methods' agreement should be read as a forecast of whether or where a film grows. Each surface is one small, ideal patch, which is taken to stay as it is. A rate is that of the most reactive site that was found, however scarce, so a face with few such sites can seem as reactive as one with many. Steps, grain boundaries, dirt, later reactions, the precursor's decomposition in the gas and the growth of nuclei are left out, so a ratio of first steps' rates isn't a film's selectivity. This method's transition states missed our check against measurements: r²SCAN+rVV10 put 18 of 19, mostly of small molecules on silicon and metals, lower against the gas than experiments do, and was off by 0.38 eV on average (76% of their mean size, or 3.7 decades in a rate at 250 °C), and rev-vdW-DF2 by 0.30 eV (59%). A second check judged r²SCAN+rVV10's mean errors by pass marks that we fixed beforehand. Its measurements are mostly of small molecules, and its desorptions mostly of weakly bound ones, near 200 K. The 55 free-energy barriers to desorption from metals were 22% off, mostly too high, which passes, but is no better than guessing one value for all (rev-vdW-DF2 was 30% off, mostly too low, and misses). Without Au and Ag r²SCAN+rVV10's error is 32%, which would miss. The 31 on bare oxides and graphite were 18% off, which passes (rev-vdW-DF2 was 29% off, and misses). The 20 prefactors of desorption were 1.5 decades off, mostly too high, which only just passes, but is no better than guessing one value for all. The 16 free-energy barriers to a first reaction on metals were 26% off, mostly too low, which misses (rev-vdW-DF2 was 26% off, mostly too low, and misses). The 14 free-energy barriers to a layer's decomposition on metals were 51% off, mostly too high, which misses, and is no better than guessing one value for all (rev-vdW-DF2 was 50% off, and misses). The worst was four times too high, in a perfect layer that left its fragments no free site, and 3 more layers gave no value. The 10 chances that a precursor reacts at a collision were 4.2 decades off, too high in 8, which misses, and is no better than guessing one value for all (rev-vdW-DF2 was 4.0 decades off, too high in 8, and misses). About half of those references are our estimates from the dose that saturates a face, whereas the calculation is for its best site. The 12 chances that H₂ or CH₄ reacts at a collision with a metal were 1.6 decades off, too high in 12, which passes (rev-vdW-DF2 was 1.0 decades off, too high in 10, and passes). The 43 full layers' densities were 27% off, which misses. On metals the outcome was right for 42 of 43 molecules that react on heating, and 18 of 27 that leave whole, which misses. Another 5 of its slowest cases hadn't ended. No rate was checked for a precursor of Mo, Ru or Hf, on a native oxide, or for any precursor on a layer. The SiO₂ slab isn't in its lowest form. The values here count from the slab as it was prepared, unless they say otherwise.", "definitions": "Energies are electronic ones, in eV, with no zero-point term. A binding energy, a top and a reaction energy count from the surface and the molecule apart, and are negative where they lie lower. A reaction's top is its highest saddle, or what stands in for one, and its products may lie higher still. Its barrier is that top above the whole molecule's bound state, as it's given. No barrier was searched between that state and the gas or a path's start, so the desorption barrier is taken as the binding's size. A reaction's values are those of the site where its path was followed, and its product may lie lower at another. A table of the fastest reaction's rates takes each method's own fastest at each temperature. A star marks what is bound to the surface, and ·H a molecule or ligand that has taken up a hydrogen.", "rates": {"about": "Rates are by transition-state theory, from each named method's energies on r²SCAN+rVV10's structures, with a value for each temperature. The spread is the range of the methods' logarithms. rev-vdW-DF2 and optB88-vdW are close kin, so their agreement shows little. Gases are ideal, with their translation, rigid rotation, symmetry number and spin. Calculated vibrations are r²SCAN+rVV10's harmonic ones, of the whole molecule and of the surface's light atoms that it engages. A small imaginary one counts as real, and any under 50 cm⁻¹ is raised to that. Estimated vibrations come from a rule of ours, which turns a gas's rigid motions into soft vibrations and is fitted to calculated ones, so their prefactors are only typical ones. On 919 calculated states, most of them outside that fit, it misses the free energy's thermal part by 12% on average (about 13-fold in a rate at 280 °C), and by far more with bulky ligands, so it's shifted to match a like calculated state where there is one. Every site is taken to cover 0.2 nm², to match the calculated one, to ignore its neighbours and to trap each molecule that strikes it while it's empty. Desorption follows from that by detailed balance. “At once” marks a constant over kT/h, about 10¹³ s⁻¹, where this theory fails and no spread is given. A reaction's rate is how fast an unreacted site is converted for good, if that were its only reaction. A product can fall back until its by-product leaves, or until a further step uses it up, which is assumed to take a second. Only the time that a site spends unreacted is counted, so a rate can exceed that step's. An H atom that splits off an arriving molecule on a metal is assumed not to return. The rate includes the wait for a molecule, so it can't exceed the collisions, and methods that all reach that limit may still differ on the barrier. Tunnelling, other conformers and a weakly bound molecule's free gliding are left out, so the spread isn't the whole error. These are single steps on an ideal face, and not rates of growth.", "celsius": [150, 250, 350], "pressures_Pa": {"precursor": 10, "co-reactant": 100}}, "surfaces": {"TiN(100)": {"is": "bare TiN(100)", "work_function_eV": {"r²SCAN+rVV10": 2.78}}, "SiO₂": {"is": "amorphous SiO₂ with 4.1 OH per nm²", "note": "This is one patch of 1.5 nm² of one glass, whose sites differ from each other and from other patches'. It has strained small rings, and hollows about 5 Å deep.", "slab's_band_edges_from_the_vacuum_eV": {"r²SCAN+rVV10": {"highest_filled": -8.15, "lowest_empty": -1.93}, "HSE06-D3(BJ)": {"highest_filled": -9.09, "lowest_empty": -1.75}}}}, "precursor_on_the_clean_surfaces": {"SiO₂": {"doubts": ["Some of these results are doubtful; see the notes after them."], "whole_molecule": {"held_by": "2 hydrogen bonds between its O and the face's H", "shortest_distances_Å": {"its O to the face's H": 1.76}, "bader_charge_of_the_bound_molecule_e": 0.08, "binding_energy_eV": {"r²SCAN+rVV10": -1.33, "rev-vdW-DF2": -1.21, "optB88-vdW": -1.55, "HSE06-D3(BJ)": -1.38, "ωB97M-V": -1.39, "spread": "0.34 eV (26%)"}, "vibrations": "calculated", "desorption": {"log10_prefactor_per_second_at_250_C": 20.5, "log10_rate_constant_per_second": {"r²SCAN+rVV10": [5.7, 8.6, 10.5], "rev-vdW-DF2": [7.1, 9.7, 11.4], "optB88-vdW": [3.1, 6.4, 8.7], "HSE06-D3(BJ)": [5.1, 8.1, 10.0], "ωB97M-V": [5.0, 8.0, 10.0], "spread": [4.0, 3.3, 2.7]}}}, "fastest_reaction_by_r²SCAN+rVV10_at_250_C": {"equation": "O–H* + Ru(acac)₂(CO)₂ → O–Ru(acac)(CO)₂* + Hacac", "doubts": ["Its top is the highest structure on the lowest way through all that DFT's search calculated, and may be no true saddle.", "Its rate, and any one energy for its whole equation, let the by-product leave as the product takes its settled form, which has more bonds to the face. No barrier to that was searched for, so the rate is an upper limit.", "Some of these results are doubtful; see the notes after them."], "sort": "exchange of its acac with the face's O–H", "lengths_at_its_top_Å": {"O–H, parting": 1.04, "H–O, forming": 1.41, "Ru–O, forming": 2.68}, "reaction_energy_with_the_by_product_in_the_gas_eV": {"r²SCAN+rVV10": 0.19, "rev-vdW-DF2": 0.26, "optB88-vdW": 0.15, "HSE06-D3(BJ)": 0.15, "ωB97M-V": 0.14, "spread": "0.12 eV (63%)"}, "vibrations": "calculated", "log10_prefactor_per_second_at_250_C": 12.5, "notes_on_the_results": {"doubts": ["An approximate top stands in for its transition state, so its rate is rough.", "On its path the molecule comes near its periodic image, so the values include that contact."]}}, "other_reactions": [{"equation": "Ru(acac)₂(CO)₂ → Ru(acac)₂(CO)* + CO", "r²SCAN+rVV10": {"reaction_energy_with_the_by_product_in_the_gas_eV": 0.46}}], "notes_on_the_results": {"doubts": ["D3's coefficients for Ru switch near these structures, by a step of about 0.09 eV for each such atom, so HSE06-D3(BJ)'s values are less sure."]}}}, "co_reactant_on_the_clean_surface": {"TiN(100)": {"cell": "1.16 nm², 104 atoms before the gas, 3×3 k-points and 510 eV", "whole_molecule": {"held_by": "no bond or hydrogen bond, going by distances", "shortest_distances_Å": {"its H to the face's Ti": 2.24}, "bader_charge_of_the_bound_molecule_e": -0.02, "binding_energy_eV": {"r²SCAN+rVV10": -0.18, "rev-vdW-DF2": -0.12, "optB88-vdW": -0.13, "spread": "0.06 eV (33%)"}, "vibrations": "calculated", "desorption": {"log10_rate_constant_per_second": {"r²SCAN+rVV10": ["at once", "at once", "at once"], "rev-vdW-DF2": ["at once", "at once", "at once"], "optB88-vdW": ["at once", "at once", "at once"]}}}, "fastest_reaction_by_r²SCAN+rVV10_at_250_C": {"equation": "H₂ → H* + H*, on the face's metal atoms", "doubts": ["Some of these results are doubtful; see the notes after them."], "sort": "scission of its H–H bond on the face's metal atoms", "lengths_at_its_top_Å": {"H–H, parting": 1.4}, "bader_charge_of_the_gas's_atoms_at_its_end_e": -1.01, "barrier_eV": {"r²SCAN+rVV10": 1.18, "rev-vdW-DF2": 1.27, "optB88-vdW": 1.26, "spread": "0.09 eV (8%)"}, "top_eV": {"r²SCAN+rVV10": 1.01, "rev-vdW-DF2": 1.16, "optB88-vdW": 1.13, "spread": "0.15 eV (15%)"}, "reaction_energy_eV": {"r²SCAN+rVV10": 0.34, "rev-vdW-DF2": 0.64, "optB88-vdW": 0.52, "spread": "0.30 eV (88%)"}, "vibrations": "calculated", "log10_prefactor_per_second_at_250_C": 12.2, "notes_on_the_results": {"doubts": ["By r²SCAN+rVV10 at 250 °C its H could return within a second, so its rate holds only if that H is carried off."]}}, "log10_rate_of_the_fastest_reaction_per_site_per_second": {"r²SCAN+rVV10": [-7.3, -5.1, -3.6], "rev-vdW-DF2": [-9.1, -6.6, -4.8], "optB88-vdW": [-8.8, -6.3, -4.6], "spread": [1.8, 1.5, 1.2]}, "other_reactions": [{"equation": "H₂ → H* + H*, with one H going to the face's N", "r²SCAN+rVV10": {"top_eV": 0.68, "reaction_energy_eV": 0.59}, "notes_on_the_results": {"doubts": ["At 250 °C its product mostly falls back."]}}]}}, "co_reactant_on_what_the_precursor_leaves_at_250_C": {"SiO₂": {"the_fragment": "It's the product of O–H* + Ru(acac)₂(CO)₂ → O–Ru(acac)(CO)₂* + Hacac. The fragment is taken as given. By r²SCAN+rVV10 at 250 °C and 10 Pa it forms at 10^-2.2 s⁻¹ for each site. That first reaction has doubts of its own. An atom that is called the face's may be the fragment's.", "doubts": ["Some of these results are doubtful; see the notes after them."], "whole_molecule": {"held_by": "2 bonds between its H and the face's Ru", "shortest_distances_Å": {"its H to the face's Ru": 1.74}, "its_most_stretched_bond": "H–H, by 13%", "bader_charge_of_the_bound_molecule_e": 0.06, "binding_energy_eV": {"r²SCAN+rVV10": -0.4, "rev-vdW-DF2": -0.38, "optB88-vdW": -0.48, "HSE06-D3(BJ)": -0.61, "ωB97M-V": -0.5, "spread": "0.23 eV (58%)"}, "vibrations": "calculated"}, "fastest_reaction_by_r²SCAN+rVV10_at_250_C": {"equation": "Ru(acac)(CO)₂* + H₂ → RuH(CO)₂* + Hacac", "doubts": ["Its top is the highest structure on the lowest way through all that DFT's search calculated, and may be no true saddle.", "Some of these results are doubtful; see the notes after them."], "sort": "transfer of its hydrogen to the fragment's acac", "lengths_at_its_top_Å": {"H–H, parting": 1.12, "H–O, forming": 1.25, "Ru–H, forming": 1.67}, "barrier_eV": {"r²SCAN+rVV10": 0.87, "rev-vdW-DF2": 0.82, "optB88-vdW": 0.88, "HSE06-D3(BJ)": 0.85, "ωB97M-V": 0.98, "spread": "0.16 eV (18%)"}, "top_eV": {"r²SCAN+rVV10": 0.47, "rev-vdW-DF2": 0.44, "optB88-vdW": 0.4, "HSE06-D3(BJ)": 0.23, "ωB97M-V": 0.48, "spread": "0.25 eV (53%)"}, "reaction_energy_with_the_by_product_in_the_gas_eV": {"r²SCAN+rVV10": 0.74, "rev-vdW-DF2": 0.67, "optB88-vdW": 0.89, "HSE06-D3(BJ)": 0.42, "ωB97M-V": 0.73, "spread": "0.47 eV (64%)"}, "desorption_barrier_of_the_by_product_eV": {"r²SCAN+rVV10": 1.38, "rev-vdW-DF2": 1.3, "optB88-vdW": 1.55, "HSE06-D3(BJ)": 1.33, "ωB97M-V": 1.43, "spread": "0.25 eV (18%)"}, "vibrations": "calculated", "log10_prefactor_per_second_at_250_C": 12.9, "notes_on_the_results": {"doubts": ["An approximate top stands in for its transition state, so its rate is rough."]}}, "log10_rate_of_the_fastest_reaction_per_site_per_second": {"r²SCAN+rVV10": [-2.6, -1.4, -0.6], "rev-vdW-DF2": [-2.2, -1.1, -0.4], "optB88-vdW": [-2.2, -0.8, 0.0], "HSE06-D3(BJ)": [0.3, 0.9, 1.3], "ωB97M-V": [-2.6, -1.5, -0.7], "spread": [2.9, 2.4, 2.0]}, "notes_on_the_results": {"doubts": ["The face has rearranged under the bound molecule, in that 1 of its Ru–O bonds parted. The binding includes that, and no barrier to it was searched for.", "D3's coefficients for Ru switch near these structures, by a step of about 0.09 eV for each such atom, so HSE06-D3(BJ)'s values are less sure."]}}}, "comparison": {"about": "These are calculated steps on ideal slabs, and no forecast of whether or where a film grows, even where the methods agree. A rule that we built on such steps called 22 of 50 published cases of selective deposition rightly (44%), where always saying “no selectivity” gets 25. What follows comes from the same states as the rates above. The precursor's uptake is how often an empty site gains it for at least a second. Where the bound molecule stays that long, every collision is assumed to count, less any that a calculated saddle before that state turns back. Otherwise it's the collisions times the chance of its likeliest reaction that leaves its central atom there. It has a range where a product can fall back or carry that atom off, or where the whole molecule, if it ignored its neighbours, would fill most sites but leaves within a second, as the further step that uses that state up takes a second or no time. Where r²SCAN+rVV10 has a by-product leave within that second, its calculated exit is the further step, and gives no range.", "log10_of_the_precursor's_uptake_on_TiN(100)_over_that_on_SiO₂": {"r²SCAN+rVV10": [5.9, 6.3, 6.6], "rev-vdW-DF2": [6.8, 7.0, 7.2], "optB88-vdW": ["0.0 to 3.0", 3.4, 4.1], "spread": [6.8, 3.6, 3.1]}, "at_250_C": "By r²SCAN+rVV10, on TiN(100) the precursor binds by 3.7 eV and stays, and is assumed to be taken up at every collision, which is an upper limit, as any barrier on its way in is left out. On TiN(100) its bound state already has a bond far longer than in the gas, and so is partly reacted. On SiO₂ the precursor is taken up by reacting (O–H* + Ru(acac)₂(CO)₂ → O–Ru(acac)(CO)₂* + Hacac), at very roughly 10^-2 s⁻¹. On SiO₂ the top is approximate, so the rate is rough. On SiO₂ part of that reaction's way has no calculated top, so the rate may be too high. Its calculated uptake is at least tenfold faster on TiN(100) by all 3 methods. It's over 1 s⁻¹ on both by optB88-vdW."}, "run_times": {"about": "Measured hours of all the calculations that this pair draws on, most of which other records share. A card is a GPU.", "programs": ["dft", "dft", "PET-MAD-S 1.6.0", "dft-python", "simple-dftd3 1.7"], "r²SCAN+rVV10": {"core_hours": 3081.43, "card_hours": 0.21}, "rev-vdW-DF2": {"core_hours": 144.97}, "optB88-vdW": {"core_hours": 165.21}, "HSE06-D3(BJ)": {"core_hours": 41.48}, "ωB97M-V": {"core_hours": 306.6, "card_hours": 0.01}, "searches, and other runs": {"core_hours": 610.47, "card_hours": 0.14}}}